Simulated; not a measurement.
{"formula": "CuFeV2O7", "space_group": "C2", "property": "band gap and magnetic moments under pressure", "method": {"name": "r²SCAN+U (U = 2.5 eV on Fe and 1 eV on V), from cells of slightly less and more volume with the shape and atoms relaxed, at 0 K", "program": "dft", "known_error": "In our tests of r²SCAN on nine mostly stiff crystals without moments, the gap's dE/d ln V was on average 1.0 eV from the measured one and its dE/dP 7 meV per GPa, though a soft crystal's error per GPa can be many times that, and those tests say nothing of a magnet's slopes."}, "notes": ["The remaining notes are on the crystal's structure and ground state.", "r²SCAN binds monovalent Cu in oxides too weakly against divalent Cu and the metal, by about 0.1 eV for each Cu atom in our test against measurement. So it makes Cu₂O unstable against CuO and Cu, though the real one is stable.", "In our tests on oxides, the gap in r²SCAN with a U missed measured ones by 0.5 eV on average, and was about as often too wide as too narrow.", "r²SCAN+U can choose the wrong magnetic order, or give one to a crystal that really has none."], "caution": "Some of these results are doubtful; see the notes after them.", "structure": {"cell": {"a": 6.806, "b": 8.171, "c": 4.951, "beta": 105.97}, "sites": [["Cu", "2a", 0, 0, 0], ["Fe", "2a", 0, 0.3726, 0], ["V", "4c", 0.2161, 0.7196, 0.4058], ["O", "2b", 0, 0.7921, 0.5], ["O", "4c", 0.0966, 0.1917, 0.2797], ["O", "4c", 0.158, 0.5353, 0.2584], ["O", "4c", 0.2493, 0.8609, 0.1612]], "relaxed_in": "r²SCAN+U (U = 2.5 eV on Fe and 1 eV on V)", "starting_structure": "a calculated one from the Open Quantum Materials Database"}, "values": {"gap_slope_with_pressure_meV_per_GPa": 2.6, "gap_slope_with_log_volume_eV": -0.28, "least_direct_gap_slope_with_log_volume_eV": -0.33, "log_moment_slope_with_log_volume": -0.04, "hydrostatic_bulk_modulus_GPa": 109}, "ground_state": {"method": "r²SCAN+U", "program": "dft", "energy_above_hull_meV_per_atom": 12, "band_gap_eV": 0.56, "magnetic_order": "antiferromagnetic"}, "notes_on_the_results": {"notes": ["With 2% less and more volume (steps of 0.02 in ln V), and the shape and atoms relaxed, in the same magnetic order, the pressure changes by +2.26 and −2.09 GPa, which is a bulk modulus of 109 GPa. Each 1% of volume changes a by 0.60%, b by 0.32% and c by 0.17%, and the angles too.", "The r²SCAN+U gap changes by +5 meV when squeezed and by −7 meV when stretched, so dE/d ln V is −0.28 eV and dE/dP is 2.6 meV per GPa.", "The least direct gap changes by +5 meV when squeezed and by −8 meV when stretched, so its dE/d ln V is −0.33 eV and its dE/dP is 3.0 meV per GPa.", "The integral of the spin density's size, which is 0.45 μB per atom, changes by +0.11% when squeezed and by −0.07% when stretched, so d ln m/d ln V is −0.04.", "A slope of under 1 eV in the volume is within the method's error, so even its sign is unsure."]}, "run_times": {"this_property": ["r²SCAN+U relaxation in a fixed cell, 9 runs (22 atoms, 144 k-points, spin-polarised): from 55 s (2 steps) to 2.4 min (6 steps) on 16 vCPUs (Intel Xeon), summing to 13 min.", "r²SCAN+U single point with band energies, 3 runs (22 atoms, 144 k-points, spin-polarised): from 24 s (bands at 63 k-points) to 58 s (bands at 58 k-points) on 16 vCPUs, summing to 2.2 min.", "Together these used 4.0 vCPU-hours."]}}